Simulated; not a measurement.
{"formula": "CuBr3", "space_group": "P-1", "property": "Bader charges", "method": {"name": "r²SCAN+rVV10, with Bader's analysis of the density", "program": "our DFT code", "known_error": "In our tests on over 100 crystals, our DFT code's and VASP's mean charges of an element differed by 0.01 e in the median, and by about 0.3 e at most, in perchlorates, where our DFT code's match a calculation with all the electrons."}, "notes": ["Sites are numbered by element in the order of the structure's list, and are given only where an element's atoms differ by 0.05 e or more.", "A Bader charge is not an oxidation state: in a salt it's usually smaller, and in an alloy it also counts how the atoms share the space.", "Our own script averages the atoms' charges, and gives any maximum of the density on a bond between two like atoms of a non-metal or metalloid to those atoms.", "Electrons between the atoms, as in an electride, count as an atom's unless the density has a maximum there."], "caution": "The crystal's structure or ground state is in some doubt; see the notes after the results.", "structure": {"cell": {"a": 5.94, "b": 6.365, "c": 6.3, "alpha": 111.89, "beta": 84.87, "gamma": 105.58}, "sites": [["Cu", "2i", 0.0248, 0.3264, 0.1517], ["Br", "2i", 0.208, 0.9785, 0.754], ["Br", "2i", 0.2583, 0.6625, 0.0882], ["Br", "2i", 0.2857, 0.349, 0.4193]], "relaxed_in": "r²SCAN+rVV10", "starting_structure": "a calculated one from the Alexandria database"}, "values": {"mean_charges_e": {"Cu": 0.78, "Br": -0.26}, "charges_of_unlike_sites_e": {"Br1": -0.32, "Br2": -0.3, "Br3": -0.16}, "mean_basin_volumes_Å3": {"Cu": 12.2, "Br": 31.4}}, "ground_state": {"method": "r²SCAN+rVV10", "program": "our DFT code", "energy_above_hull_meV_per_atom": 62, "magnetic_order": "none"}, "notes_on_the_results": {"notes": ["The remaining notes are on the crystal's structure and ground state.", "Another structure of this formula, one from Alexandria in space group P-1 too but with its atoms arranged differently, lies 15 meV per atom below the crystal.", "The ground state's bands, in r²SCAN+rVV10, touch or overlap only slightly, and that functional can close a real gap."]}, "run_times": {"this_property": ["Our DFT code, r²SCAN+rVV10 single point with Bader charges (8 atoms, 432 k-points): 28 s on 16 vCPUs (Intel Xeon)."]}}